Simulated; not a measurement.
{"formula": "Ti2Fe2RuIrGa2", "space_group": "P-4m2", "property": "magnetic moments under pressure", "method": {"name": "r²SCAN, from cells of slightly less and more volume with the shape and atoms relaxed, at 0 K", "program": "dft", "known_error": "In our tests of r²SCAN on three strongly magnetic metals, the net moment's fall with pressure was within 12% of the measured one in two of them, but three times too small in YFe₂, and in 29 crystals whose d ln m/d ln V was 1 or more, another meta-GGA found no magnetic order in half, and typically differed by a factor of two in the rest."}, "notes": ["The values leave out spin–orbit coupling.", "The remaining notes are on the crystal's structure and ground state.", "r²SCAN puts the magnetic metals Cr, Fe and Co too low in energy beside many of their compounds, so one that has been made can seem unstable, most of all where that element is among its competing phases.", "r²SCAN can give a metal moments that are too large, or that the real one lacks, and can choose the wrong order."], "caution": "Some of these results are doubtful; see the notes after them.", "values": {"log_moment_slope_with_log_volume": 2.9, "hydrostatic_bulk_modulus_GPa": 208}, "structure": {"cell": {"a": 4.225, "c": 5.951}, "sites": [["Ti", "2g", 0, 0.5, 0.2421], ["Fe", "1a", 0, 0, 0], ["Fe", "1c", 0.5, 0.5, 0.5], ["Ru", "1b", 0.5, 0.5, 0], ["Ir", "1d", 0, 0, 0.5], ["Ga", "2g", 0, 0.5, 0.7548]], "relaxed_in": "r²SCAN", "starting_structure": "a calculated one from the Open Quantum Materials Database"}, "ground_state": {"method": "r²SCAN", "program": "dft", "energy_above_hull_meV_per_atom": 70, "magnetic_order": "ferrimagnetic"}, "notes_on_the_results": {"notes": ["With 2% less and more volume (steps of 0.02 in ln V), and the shape and atoms relaxed, in the same magnetic order, the pressure changes by +4.36 and −3.97 GPa, which is a bulk modulus of 208 GPa. Each 1% of volume changes a by 0.33% and c by 0.34%.", "The integral of the spin density's size, which is 0.29 μB per atom, changes by −5.65% when squeezed and by +5.96% when stretched, so d ln m/d ln V is 2.90. The net moment changes by +0.006 and −0.007 μB per formula unit.", "Its elastic constants didn't settle whether the structure is mechanically stable, and these results are for it with its symmetry kept.", "The remaining notes are on the crystal's structure and ground state.", "In its magnetic order, a distortion strains the crystal by up to 0.3% and shifts atoms by up to 0.03 Å, which is averaged out in the structure that is given."]}, "run_times": {"this_property": ["r²SCAN relaxation in a fixed cell, 6 runs (16 atoms, 432 k-points, spin-polarised): from 88 s (4 steps) to 6.0 min (3 steps) on 16 vCPUs, summing to 17 min."]}}